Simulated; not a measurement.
{"formula": "Ga5Al4", "space_group": "I4/mmm", "property": "orbital make-up of the electronic states", "method": {"name": "r²SCAN, with Löwdin's projections of the states", "program": "our DFT code", "known_error": "In our tests on 61 crystals, our DFT code and VASP agreed within 0.05 eV on a centre and 1 point on a share nine times in ten, but another choice of orbitals often changes a share by 10 to 60% of itself, and typically moves a centre by 0.1 eV, or by 0.3 for an early metal's d and 0.7 for a metal's p."}, "notes": ["Our DFT code projects the states on free atoms' orbitals, made orthogonal by Löwdin's method, and our own script averages over energy, so counts and shares are approximate.", "A shell's centre is the mean energy of the middle 80% of its filled states, over all its element's atoms, and its marks are the means around their 10% and 90% points. Its count includes its share of the bonds, so a formally empty shell has one too.", "Energies are from the Fermi level, and states are counted down to −17 eV. A shell may have gaps between its marks, so its centre is a mean and needn't be a level. Weight in a distant band can pull a mark far out, and the centre too.", "Densities of states are of both spins, and are converged to about 5%, except beside narrow peaks and in dips. Those at the Fermi level are averaged over about 0.1 eV, so beside a steep edge they take in its tail.", "The rest of the states lies in shells that aren't named, such as most elements' outer s, or in no orbital, as between the atoms."], "values": {"filled_shells": {"Ga 4s": {"electrons_per_atom": 1.2, "centre_eV": -5.47, "lower_mark_eV": -10.4, "upper_mark_eV": -1.0}, "Ga 4p": {"electrons_per_atom": 1.9, "centre_eV": -4.54, "lower_mark_eV": -9.4, "upper_mark_eV": -0.8}, "Al 3p": {"electrons_per_atom": 1.9, "centre_eV": -4.8, "lower_mark_eV": -9.8, "upper_mark_eV": -0.9}}, "states_at_the_fermi_level_per_eV_per_atom": 0.38, "mean_states_per_eV_per_atom_in_ranges_from_the_fermi_level": {"−1.5 to 0 eV": 0.34, "−0.3 to 0 eV": 0.38, "0 to 0.3 eV": 0.37, "0 to 1.5 eV": 0.38}, "shares_at_the_fermi_level_percent": {"Ga 4p": 36, "Al 3p": 26, "Ga 4s": 19, "the rest": 19}, "states_at_the_fermi_level_per_eV_per_atom_of_its_element": {"Ga 4s": 0.13, "Ga 4p": 0.25, "Al 3p": 0.22}}, "structure": {"cell": {"a": 8.746, "c": 3.931}, "sites": [["Ga", "2a", 0, 0, 0], ["Ga", "8i", 0.3282, 0, 0], ["Al", "8h", 0.3336, 0.3336, 0]], "relaxed_in": "r²SCAN", "starting_structure": "a calculated one from the Alexandria database"}, "ground_state": {"method": "r²SCAN", "program": "our DFT code", "energy_above_hull_meV_per_atom": 105, "magnetic_order": "none"}, "notes_on_the_results": {"notes": ["Within 1.5 eV of the Fermi level the density of states, per eV and atom and averaged over about 0.1 eV, is highest (0.41) at +1.25 eV. Within 1.5 eV of the Fermi level it is lowest (0.31) at −0.60 eV."]}, "run_times": {"this_property": ["Our DFT code, r²SCAN single point with density of states (9 atoms, 10×10×10 k-mesh, 18×18×18 k-mesh for the density of states): 21 s on 16 vCPUs (AMD EPYC)."]}}